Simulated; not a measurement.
{"formula": "GeSi", "crystal": "ordered SiGe", "space_group": "F-43m", "property": "how much a point defect lowers the lattice thermal conductivity", "of": {"defect": "Br on Ge's site", "site": "4a (0, 0, 0)", "charge": 1, "unpaired_electrons": 0, "guest's_distance_from_that_site_in_r²SCAN_Å": 0.0, "masses_amu": {"Br": 79.9, "Ge": 72.6}, "1e20_per_cm3_as_percent_of_the_atoms": 0.21}, "series": ["Defects on Ge's site in ordered SiGe, at a charge of +1, as scatterers of heat", "Br on Ge's site in ordered SiGe, at each charge, as a scatterer of heat", "Br on Ge's site in different crystals, at a charge of +1, as a scatterer of heat"], "method": {"programs": "VASP 6.6.1 for the forces, phono3py 4.13 for three-phonon scattering and the Boltzmann equation, FourPhonon 1.3 for four-phonon scattering, and our own scripts for the sum over the three lowest branches, isotope scattering (by Tamura's formula), relaxations, force constants and T-matrix", "steps": ["The defect's spin and starting structure were taken from a separate search of ours in VASP, among several structures. By that search's energies in r²SCAN, set against HSE06's band edges, this is its stable charge for Fermi levels from 0.15 to 0.71 eV above the valence-band top, in a gap of 1.09 eV.", "It was relaxed in r²SCAN in supercells of 64 and 216 sites, and from r²SCAN's structure in HSE06 and in PBEsol in 64, each at that method's own lattice constants, in a uniform background charge. Since one k-point can distort a defect in the small supercell, r²SCAN relaxed it there with 4 symmetric ones, and the force that one alone then leaves was taken out of the other two methods' relaxations. Its distances and stretching constants are given for the large supercell in r²SCAN, and for the small one in the other two.", "In each of those, force constants were calculated for the guest and its first neighbours, and for any far-moved or spin-bearing atoms and their neighbours, by moves of ±0.02 Å, with symmetry used for equivalent atoms. In r²SCAN's small supercell that was done for the nearest 17 atoms, out to about the second neighbours, and every method takes the outer ones' part from there. HSE06 and PBEsol take the change from the small supercell to the large one from r²SCAN. Further out, to about 11 Å, the change in the force constants comes from the defect's strain and the pure crystal's third-order constants.", "Each phonon's rate of scattering is the T-matrix's, which holds to all orders for one defect in an endless crystal (after Mingo and others, 2010). It's averaged over the defect's orientations, multiplied by the concentration, and added to the phonon's other rates. A rate that is given for a frequency is a weighted mean over the phonons within about 12% of it, each scaled to it as the fourth power (or within about 20% and as the square, for the pure crystal's). So near a sharp resonance it can be far from the rate at that very frequency. Mass and bonds interfere, so their separate parts don't add up to the whole. A resonance here is a frequency at which one scattering channel's phase shift rises through an odd multiple of π/2, where that channel scatters as strongly as it can. It may be sharp or very broad, and is counted only if the shift goes on by at least 0.1π before it falls back. The shifts are found with the crystal's spectrum smoothed over about 0.2% of its highest frequency, so a resonance that needs a sharper feature of that spectrum, such as a flat band's edge, isn't counted. In 200 tests on coarser grids of frequencies and wavevectors, 96% gave the same result within 3%. In the others the lowest resonance moved by up to 60%, or was found on only one grid.", "The pure crystal was relaxed in each method, at 0 K and with no thermal expansion. HSE06's was relaxed in r²SCAN with the hybrid's change in the forces and stress added, as found in a supercell of 64 atoms.", "Its harmonic force constants come from moving each atom by ±0.02 Å, in r²SCAN in a supercell of 216 atoms. HSE06's and PBEsol's are those, plus the method's own difference from r²SCAN in 64 atoms. Each supercell has one k-point, away from Γ, and a cutoff of 420 eV. The host's Ge has its d shell in the PAW core. The dipoles' long-range part has VASP's Born charges in PBEsol, and the electronic permittivity in r²SCAN from our DFT code.", "Its third- and fourth-order constants were fitted to the forces in small, randomly shaken supercells, in r²SCAN and in PBEsol. HSE06 has no fit of its own. It takes r²SCAN's, with the third order multiplied by 1.01, the ratio of the two methods' cubic forces in one shaken supercell.", "The conductivity is the lattice's alone, with three-phonon, four-phonon and natural isotope scattering, and is a mean over directions unless one is named. Relaxation times were summed over a mesh of 29,791 wavevectors, except in the three lowest branches, which our own script summed over 6,000 distinct ones that crowd towards Γ. There the three- and four-phonon rates are interpolated, with the three-phonon ones near Γ calculated on meshes two and four times as fine. For longer waves than were calculated, both are taken to fall as the square of the frequency. What the full solution of the Boltzmann equation adds to the relaxation times' result was taken from a mesh of 9,261 wavevectors, and the tunnelling between branches was added."], "known_error": "This method missed our pass mark against measurements at 300 K. For 11 impurities that give few free carriers, r²SCAN's added thermal resistivity is typically off by a factor of 1.6, either way, where the mark was 1.5. The worst three are off by 2.5 to 3, and the conductivity itself typically by 22%. Of 21 pairs of their samples that differ clearly, 15 are in the right order. A twelfth impurity gave no result. It's much worse for dopants that give free carriers. For five in Si, 3C-SiC and GaN, the measured added resistivity is typically four times r²SCAN's, and can be far more, probably because the carriers' own scattering is left out. So these values aren't those of a crystal with that many free carriers. The change in the force constants is cut off beyond the nearest atoms, in every method alike. Against r²SCAN's own forces for a frozen sound wave, on ten dopants, that put the bonds' part of the scattering off by about 10% in the middle of the acoustic band, and by a typical factor of 1.5 (2.7 at worst) at the lowest frequencies tested, either way. Against published calculations of 12 defects, r²SCAN's added resistivity is within 40% for nine. For three shallow dopants it's about two to four times smaller than theirs, which we haven't explained."}, "results": {"r²SCAN": {"mean_conductivity_at_300_K_without_free_carriers_W_per_m_K": {"pure": 128, "1e17 per cm³": 126, "1e18 per cm³": 117, "1e19 per cm³": 86.0, "1e20 per cm³": 39.8, "1e21 per cm³": 15.2}, "defects_per_cm3_that_lower_it_by": {"a tenth": 1.3e+18, "half": 2.8e+19}, "with_1e20_defects_per_cm3": {"fall_at_300_K_percent": 69, "added_thermal_resistivity_at_300_K_m_K_per_kW": 17, "conductivity_at_300_K_with_part_of_the_scattering_W_per_m_K": {"the change of mass alone": 126, "the change of the bonds alone": 40.5}, "other_conductivities_W_per_m_K": {"at 200 K": {"pure": 194, "with_defects": 55.8}, "at 400 K": {"pure": 95.0, "with_defects": 32.4}, "at 600 K": {"pure": 61.1, "with_defects": 24.6}, "with boundaries that limit free paths to 20 nm, at 300 K": {"pure": 10.5, "with_defects": 7.41}, "with boundaries that limit free paths to 100 nm, at 300 K": {"pure": 29.5, "with_defects": 13.8}, "with boundaries that limit free paths to 1000 nm, at 300 K": {"pure": 73.1, "with_defects": 21.7}}, "below_which_half_of_the_heat_is_carried_by_relaxation_times_at_300_K": {"frequency_THz": {"pure": 2.1}, "free_path_nm": {"pure": 780}}, "mean_scattering_rates_of_phonons_at_300_K_per_ns": {"0.5 THz": {"by_their_mass_alone": 9.8e-05, "in_the_pure_crystal": 0.74}, "1 THz": {"by_their_mass_alone": 0.0017, "in_the_pure_crystal": 1.9}, "1.5 THz": {"by_their_mass_alone": 0.01, "in_the_pure_crystal": 2.6}, "2 THz": {"by_their_mass_alone": 0.048, "in_the_pure_crystal": 4.0}, "3 THz": {"by_their_mass_alone": 0.78, "in_the_pure_crystal": 22}, "4 THz": {"by_their_mass_alone": 0.93, "in_the_pure_crystal": 33}}}, "lowest_resonance": {"frequency_THz": 1.7}, "the_guest's_neighbours": [{"to": "4 Si", "distance_Å": 2.74, "stretching_constant_eV_per_Å2": -0.2}], "Ge's_neighbours_in_the_pure_crystal": [{"to": "4 Si", "distance_Å": 2.4, "stretching_constant_eV_per_Å2": 7.3}], "principal_stiffnesses_against_moving_that_atom_alone_eV_per_Å2": {"Br": [1.1, 1.1, 1.1], "Ge in the pure crystal": [12.7, 12.7, 12.7]}}, "HSE06": {"mean_conductivity_at_300_K_without_free_carriers_W_per_m_K": {"pure": 133, "1e17 per cm³": 132, "1e18 per cm³": 122, "1e19 per cm³": 89.9, "1e20 per cm³": 42.3, "1e21 per cm³": 16.1}, "defects_per_cm3_that_lower_it_by": {"a tenth": 1.3e+18, "half": 2.9e+19}, "with_1e20_defects_per_cm3": {"fall_at_300_K_percent": 68, "added_thermal_resistivity_at_300_K_m_K_per_kW": 16, "conductivity_at_300_K_with_part_of_the_scattering_W_per_m_K": {"the change of mass alone": 131, "the change of the bonds alone": 43.1}, "other_conductivities_W_per_m_K": {"at 200 K": {"pure": 203, "with_defects": 59.6}, "at 400 K": {"pure": 99.5, "with_defects": 34.4}, "at 600 K": {"pure": 64.4, "with_defects": 26.1}, "with boundaries that limit free paths to 20 nm, at 300 K": {"pure": 10.7, "with_defects": 7.58}, "with boundaries that limit free paths to 100 nm, at 300 K": {"pure": 30.5, "with_defects": 14.2}, "with boundaries that limit free paths to 1000 nm, at 300 K": {"pure": 75.5, "with_defects": 22.4}}, "below_which_half_of_the_heat_is_carried_by_relaxation_times_at_300_K": {"frequency_THz": {"pure": 2.2}, "free_path_nm": {"pure": 810}}, "mean_scattering_rates_of_phonons_at_300_K_per_ns": {"0.5 THz": {"by_their_mass_alone": 9.5e-05, "in_the_pure_crystal": 0.68}, "1 THz": {"by_their_mass_alone": 0.0017, "in_the_pure_crystal": 1.9}, "1.5 THz": {"by_their_mass_alone": 0.01, "in_the_pure_crystal": 2.6}, "2 THz": {"by_their_mass_alone": 0.046, "in_the_pure_crystal": 3.8}, "3 THz": {"by_their_mass_alone": 0.77, "in_the_pure_crystal": 22}, "4 THz": {"by_their_mass_alone": 0.92, "in_the_pure_crystal": 30}}}, "lowest_resonance": {"frequency_THz": 1.8}, "the_guest's_neighbours": [{"to": "4 Si", "distance_Å": 2.71, "stretching_constant_eV_per_Å2": 0.0}], "Ge's_neighbours_in_the_pure_crystal": [{"to": "4 Si", "distance_Å": 2.4, "stretching_constant_eV_per_Å2": 7.7}], "principal_stiffnesses_against_moving_that_atom_alone_eV_per_Å2": {"Br": [1.2, 1.2, 1.2], "Ge in the pure crystal": [13.1, 13.1, 13.1]}}, "PBEsol": {"mean_conductivity_at_300_K_without_free_carriers_W_per_m_K": {"pure": 107, "1e17 per cm³": 106, "1e18 per cm³": 100, "1e19 per cm³": 76.5, "1e20 per cm³": 38.6, "1e21 per cm³": 15.2}, "defects_per_cm3_that_lower_it_by": {"a tenth": 1.7e+18, "half": 3.9e+19}, "with_1e20_defects_per_cm3": {"fall_at_300_K_percent": 64, "added_thermal_resistivity_at_300_K_m_K_per_kW": 17, "conductivity_at_300_K_with_part_of_the_scattering_W_per_m_K": {"the change of mass alone": 106, "the change of the bonds alone": 39.5}, "other_conductivities_W_per_m_K": {"at 200 K": {"pure": 168, "with_defects": 54.9}, "at 400 K": {"pure": 77.5, "with_defects": 30.9}, "at 600 K": {"pure": 48.1, "with_defects": 22.7}, "with boundaries that limit free paths to 20 nm, at 300 K": {"pure": 9.7, "with_defects": 6.72}, "with boundaries that limit free paths to 100 nm, at 300 K": {"pure": 26.1, "with_defects": 12.2}, "with boundaries that limit free paths to 1000 nm, at 300 K": {"pure": 61.0, "with_defects": 20.1}}, "below_which_half_of_the_heat_is_carried_by_relaxation_times_at_300_K": {"frequency_THz": {"pure": 1.9}, "free_path_nm": {"pure": 840}}, "mean_scattering_rates_of_phonons_at_300_K_per_ns": {"0.5 THz": {"by_their_mass_alone": 0.00012, "in_the_pure_crystal": 0.9}, "1 THz": {"by_their_mass_alone": 0.0022, "in_the_pure_crystal": 2.1}, "1.5 THz": {"by_their_mass_alone": 0.014, "in_the_pure_crystal": 2.7}, "2 THz": {"by_their_mass_alone": 0.089, "in_the_pure_crystal": 7.5}, "3 THz": {"in_the_pure_crystal": 34}, "4 THz": {"by_their_mass_alone": 0.91, "in_the_pure_crystal": 35}}}, "lowest_resonance": {"frequency_THz": 1.8}, "the_guest's_neighbours": [{"to": "4 Si", "distance_Å": 2.71, "stretching_constant_eV_per_Å2": 0.3}], "Ge's_neighbours_in_the_pure_crystal": [{"to": "4 Si", "distance_Å": 2.41, "stretching_constant_eV_per_Å2": 7.2}], "principal_stiffnesses_against_moving_that_atom_alone_eV_per_Å2": {"Br": [1.4, 1.4, 1.4], "Ge in the pure crystal": [12.0, 12.0, 12.0]}}}, "structure": {"host": {"cell_in_Å": {"r²SCAN": {"a": 5.553}, "HSE06": {"a": 5.546}, "PBEsol": {"a": 5.56}}, "sites_in_r²SCAN": [["Ge", "4a", 0.0, 0.0, 0.0], ["Si", "4c", 0.25, 0.25, 0.25]], "starting_structure": "a calculated one from the Materials Project"}, "the_guest's_place_in_r²SCAN_as_fractions_of_the_cell": [0.0, 0.0, 0.0], "nearby_atoms_in_r²SCAN_in_Å_from_the_guest_with_x_along_a_and_y_in_the_plane_of_a_and_b": [["Br", 0.0, 0.0, 0.0], ["Si", 1.58, 1.58, 1.58], ["Si", -1.58, -1.58, 1.58], ["Si", -1.58, 1.58, -1.58], ["Si", 1.58, -1.58, -1.58], ["Ge", 2.81, 2.81, -0.03], ["Ge", -2.81, -2.81, -0.03], ["Ge", -2.81, -0.03, -2.81], ["Ge", 0.03, 2.81, -2.81], ["Ge", 2.81, -0.03, 2.81], ["Ge", 0.03, -2.81, 2.81], ["Ge", 2.81, -2.81, 0.03], ["Ge", -0.03, -2.81, -2.81], ["Ge", 2.81, 0.03, -2.81], ["Ge", -2.81, 2.81, 0.03], ["Ge", -2.81, 0.03, 2.81], ["Ge", -0.03, 2.81, 2.81]]}, "notes": {"on all the methods": ["These values are for this defect alone, spread at random, with no clusters or precipitates. The higher concentrations may be far more than the crystal can dissolve.", "A charged defect comes with free carriers or with other defects that balance its charge, and their own scattering is left out, as is any heat that carriers conduct. For a shallow dopant, the free carriers can scatter more than the dopant does.", "Spin–orbit coupling is left out.", "In r²SCAN, the added resistivity at 1e20 per cm³ changes by 1.6% without the finest mesh of wavevectors, by relaxation times, and by 6% if the second neighbours' own force constants come from the strain alone.", "The real material's atoms are disordered, which scatters phonons strongly. This ordered model conducts much better, so a defect lowers its conductivity by a larger share.", "The pure crystal's own force constants and scattering rates were calculated once beforehand, in 105 core-hours, which the runs below leave out.", "VASP prints its BRMIX warning once in a charged cell's first, rough run, since that starts from neutral atoms' density. That one is harmless."], "on r²SCAN": ["The guest is held so loosely that it would move by 0.17 Å (root mean square) along its softest direction at 300 K, against 0.08 Å in the pure crystal. Harmonic force constants describe that poorly, so these values are rough.", "Left free, it lost some of the symmetry of r²SCAN's structure in the small supercell, but gained only 12 meV by that. The single k-point lacks that symmetry too and is the likely cause, so it was relaxed again with the symmetry held, and that is the structure used."], "on HSE06": ["The guest is held so loosely that it would move by 0.16 Å (root mean square) along its softest direction at 300 K, against 0.08 Å in the pure crystal. Harmonic force constants describe that poorly, so these values are rough.", "Left free, it lost some of the symmetry of r²SCAN's structure in the small supercell, but gained under 1 meV by that. The single k-point lacks that symmetry too and is the likely cause, so it was relaxed again with the symmetry held, and that is the structure used."], "on PBEsol": ["Left free, it lost some of the symmetry of r²SCAN's structure in the small supercell, but gained only 20 meV by that. The single k-point lacks that symmetry too and is the likely cause, so it was relaxed again with the symmetry held, and that is the structure used."]}, "run_times": ["r²SCAN relaxation in VASP, 3 runs (64 to 216 atoms): 438 to 1,429 s each on 32 vCPUs (AMD EPYC).", "r²SCAN relaxation in VASP (64 atoms): 49 s on 16 vCPUs (AMD EPYC).", "r²SCAN force constants in VASP, 3 runs (64 atoms): 230 to 2,943 s each on 16 vCPUs (AMD EPYC).", "the change in the force constants, and the supercell's stability, 7 runs: 1 to 2 s each on 4 vCPUs (AMD EPYC, Intel Xeon).", "r²SCAN force constants in VASP, 2 runs (216 atoms): 835 to 1,551 s each on 32 vCPUs (AMD EPYC, Intel Xeon).", "the T-matrix, and the Boltzmann equation in phono3py, 3 runs: 297 to 336 s each on 16 vCPUs (AMD EPYC, Intel Xeon).", "the scattering's phase shifts, for any resonances, 3 runs: 75 to 121 s each on 16 vCPUs (Intel Xeon).", "HSE06 relaxation in VASP, 2 runs (64 atoms): 242 to 461 s each on 16 vCPUs (AMD EPYC, Intel Xeon).", "HSE06 force constants in VASP, 2 runs (64 atoms): 1,393 to 1,576 s each on 16 vCPUs (AMD EPYC, Intel Xeon).", "PBEsol relaxation in VASP, 3 runs (64 atoms): 92 to 283 s each on 16 vCPUs (AMD EPYC, Intel Xeon).", "PBEsol force constants in VASP, 2 runs (64 atoms): 129 to 309 s each on 16 vCPUs (AMD EPYC, Intel Xeon)."]}